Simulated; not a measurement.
{"formula": "La2CoIrN", "space_group": "P4/mmm", "property": "Bader charges", "method": {"name": "r²SCAN, with Bader's analysis of the density", "program": "our DFT code", "known_error": "In our tests on over 100 crystals, our DFT code's and VASP's mean charges of an element differed by 0.01 e in the median, and by about 0.3 e at most, in perchlorates, where our DFT code's match a calculation with all the electrons."}, "notes": ["A Bader charge is not an oxidation state: in a salt it's usually smaller, and in an alloy it also counts how the atoms share the space.", "Our own script averages the atoms' charges, and gives any maximum of the density on a bond between two like atoms of a non-metal or metalloid to those atoms.", "Electrons between the atoms, as in an electride, count as an atom's unless the density has a maximum there.", "The values leave out spin–orbit coupling.", "The remaining notes are on the crystal's structure and ground state.", "r²SCAN can give a metal moments that are too large, or that the real one lacks, and can choose the wrong order.", "r²SCAN puts the magnetic metals Cr, Fe and Co too low in energy beside many of their compounds, so this crystal's energy above the hull may be too high."], "values": {"mean_charges_e": {"La": 1.54, "Co": 0.2, "Ir": -1.68, "N": -1.59}, "mean_basin_volumes_Å3": {"La": 20.2, "Co": 15.2, "Ir": 29.8, "N": 11.7}}, "structure": {"cell": {"a": 5.149, "c": 3.658}, "sites": [["La", "2e", 0, 0.5, 0.5], ["Co", "1a", 0, 0, 0], ["Ir", "1c", 0.5, 0.5, 0], ["N", "1b", 0, 0, 0.5]], "relaxed_in": "r²SCAN", "starting_structure": "a calculated one from the Alexandria database"}, "ground_state": {"method": "r²SCAN", "program": "our DFT code", "energy_above_hull_meV_per_atom": 177, "magnetic_order": "antiferromagnetic"}, "run_times": {"this_property": ["Our DFT code, r²SCAN single point with Bader charges (10 atoms, 448 k-points, spin-polarised): 23 s on 16 vCPUs (Intel Xeon)."]}}